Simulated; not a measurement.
{"formula": "Sr2SnS3", "space_group": "Immm", "property": "refractive index and optical absorption", "method": {"name": "r²SCAN+rVV10 by independent particles, moved to HSE06's gap, without excitons, local fields, phonons or spin–orbit coupling", "program": "dft", "known_error": "In our tests on 54 crystals with direct gaps over 1.2 eV, it missed the refractive index measured below the gap by 3% on average, while Abbe numbers were about a quarter too high, and absorption near the edge was often only half the measured."}, "notes": ["The onsets share the error of HSE06's gap. In our tests on 150 semiconductors to which it gave 1 to 4 eV, HSE06 missed the measured gap by 0.3 eV on average, and was up to about 1 eV too narrow in ionic ones.", "Coordinates of k are in the reciprocal axes of the conventional cell.", "The remaining notes are on the crystal's structure and ground state.", "The gap in r²SCAN+rVV10 is typically 20 to 30% too narrow, by our tests."], "caution": "Some of these results are doubtful; see the notes after them.", "structure": {"cell": {"a": 4.213, "b": 5.943, "c": 12.659}, "sites": [["Sr", "4i", 0, 0, 0.3344], ["Sn", "2a", 0, 0, 0], ["S", "2d", 0.5, 0, 0.5], ["S", "4j", 0.5, 0, 0.1649]], "relaxed_in": "r²SCAN+rVV10", "starting_structure": "a calculated one from the Alexandria database"}, "values": {"refractive_index_at_long_wavelengths": 2.69, "electronic_permittivity": 7.23, "refractive_index_at_589_nm": 3.65, "refractive_index_at_589_nm_by_polarisation": {"along a": 2.73, "along b": 5.02, "along c": 2.72}, "birefringence_at_long_wavelengths": 0.505, "birefringence_at_589_nm": 2.294, "abbe_number": null, "onset_of_direct_absorption_at_1_per_μm_eV": 2.19, "onset_above_band_gap_eV": 0.13, "onset_of_direct_absorption_at_10_per_μm_eV": 2.21, "direct_absorption_at_589_nm_per_μm": 0, "efficiency_of_an_ideal_solar_cell_0.5_μm_thick_by_direct_absorption_percent": 17.5}, "ground_state": {"method": "r²SCAN+rVV10", "program": "dft", "energy_above_hull_meV_per_atom": 53, "magnetic_order": "none"}, "notes_on_the_results": {"notes": ["Every transition is moved up by 0.36 eV, which makes the least direct gap 2.19 eV, as in HSE06. The band gap in HSE06 is 2.06 eV, and without phonons nothing is absorbed between the two.", "The transition across r²SCAN+rVV10's least direct gap, at the zone-boundary point k = (0.5, 0.5, 0), is allowed: its Kane energy 2|p|²/m is 5.94 eV, as a mean over polarisations (0.30 along a, 18 along b and 0.00 along c).", "Some polarisation reaches 1 per μm at 2.19 eV, and at 3.23 eV all of them do, a spread of 1.04 eV. By axis, it is first reached at 3.23 eV along a, 2.19 eV along b and 2.25 eV along c.", "Up to 9 eV, the mean ε₂, smoothed by 0.1 eV, has peaks of 11 at 2.3 eV and 14 at 5.3 eV.", "The mean index doesn't rise from 656 nm to 486, where it is 3.18 and 2.12, so it has no Abbe number.", "Sunlight (AM1.5G) offers 13.4 mA/cm² above the band gap of 2.06 eV, of which a film 500 nm thick on a mirror, with no reflection at its front, absorbs 10.8 by direct transitions. With only the radiative loss of a perfect absorber with that gap, a film's efficiency would be 17.5%.", "Spin–orbit coupling, which is left out, narrows the least direct gap by 0.07 eV, and may move the onsets by as much.", "The remaining notes are on the crystal's structure and ground state.", "Another structure of this formula, one from Alexandria in space group C2/c, lies 10 meV per atom below the crystal."]}, "run_times": {"this_property": ["HSE06 single point with band energies (6 atoms, 72 k-points, bands at 1 k-point): 8 s on 16 vCPUs (AMD EPYC).", "r²SCAN+rVV10 single point with independent-particle optics (6 atoms, 120 k-points, 60-point k-mesh for the optics, 66 bands, k·p interpolation between the k-points): 32 s on 4 vCPUs (AMD EPYC).", "r²SCAN+rVV10 single point with independent-particle optics (6 atoms, 120 k-points, 1 k-point for the optics, 22 empty bands): 14 s on 4 vCPUs (AMD EPYC).", "Together these used 5.2 vCPU-minutes."]}}